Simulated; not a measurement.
{"formula": "Mg2ZnGa9", "space_group": "P4/mmm", "property": "plasma frequency and Fermi velocity", "method": {"name": "r²SCAN", "program": "The DFT code and BoltzTraP2 26.3.1", "known_error": "In our tests on 28 metals, its plasma frequencies missed the measured ones by 13% in the median and were mostly too high, most of all in the magnets Fe and FeSn, at 1.7 and 2.6 times the measured."}, "notes": ["BoltzTraP2 interpolated the bands from 4332 irreducible k-points. The sums over the Fermi surface are at 300 K, without spin–orbit coupling. The plasma frequency is Drude's, unscreened. All electrons are taken to have one mean free path λ, which isn't calculated. Correlations that make electrons heavier are left out."], "structure": {"cell": {"a": 4.105, "c": 12.459}, "sites": [["Mg", "2g", 0, 0, 0.3324], ["Zn", "1a", 0, 0, 0], ["Ga", "1c", 0.5, 0.5, 0], ["Ga", "2e", 0, 0.5, 0.5], ["Ga", "2h", 0.5, 0.5, 0.3353], ["Ga", "4i", 0, 0.5, 0.1618]], "relaxed_in": "r²SCAN", "starting_structure": "a calculated one from the Alexandria database"}, "values": {"plasma_frequency_eV": 8.83, "rms_fermi_velocity_1e5_m_per_s": 13.3, "resistivity_times_mean_free_path_1e-16_ohm_m2": 8.76, "lowest_plasma_frequency_eV": 8.27, "highest_plasma_frequency_eV": 9.1, "resistivity_times_mean_free_path_along_best_axis_1e-16_ohm_m2": 8.28, "resistivity_times_mean_free_path_along_worst_axis_1e-16_ohm_m2": 9.92}, "ground_state": {"method": "r²SCAN", "program": "dft", "energy_above_hull_meV_per_atom": 100, "magnetic_order": "none"}, "notes_on_the_results": {"notes": ["The plasma frequency is 9.10 eV in the ab plane and 8.27 along c, with a root mean square of 8.83. On their own k-mesh, these sums have 0.30 states per eV and atom at the Fermi level.", "The resistivity times λ is 8.28 × 10⁻¹⁶ Ω m² in the ab plane and 9.92 along c, with a harmonic mean of 8.76."]}, "run_times": {"this_property": ["r²SCAN single point with band energies (12 atoms, 196 k-points, bands at 50 k-points): 17 s on 4 vCPUs (AMD EPYC).", "r²SCAN single point with band energies, 13 runs (12 atoms, 196 k-points): from 10 s (bands at 110 k-points) to 39 s (bands at 1,444 k-points) on 16 vCPUs (AMD EPYC), summing to 4.7 min.", "BoltzTraP2, band interpolation and Boltzmann transport, 5 runs (12 atoms): from 12 s (11 bands, 243 irreducible k-points) to 39 s (11 bands, 1,598 irreducible k-points) on 4 vCPUs (AMD EPYC), summing to 1.8 min.", "BoltzTraP2, band interpolation and Boltzmann transport (12 atoms, 11 bands, 4,332 irreducible k-points): 2.3 min on 32 vCPUs (AMD EPYC).", "Together these used 2.6 vCPU-hours."]}}